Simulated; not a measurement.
{"property": "capture of carriers at a defect's level", "host": "crystalline InGaZnO₄, with Ga and Zn ordered in rows", "formula": "InGaZnO4", "space_group": "P2/m", "defect": "N on a site of O next to a vacancy of O", "symbol": "N_O–v_O", "level": "(+3/+2)", "lies_on": "site 3 of O's 4 kinds (2 Ga and 2 Zn at a mean 2.03 Å in the crystal) and site 4 of O's 4 kinds (3 In and 1 Zn at a mean 2.12 Å in the crystal)", "series": ["Capture at the levels of N_O–v_O in crystalline InGaZnO₄, with Ga and Zn ordered in rows", "Capture at the (+3/+2) level of N_O in crystalline InGaZnO₄, with Ga and Zn ordered in rows, alone and with a neighbouring defect", "Capture at the (+3/+2) level of v_O in crystalline InGaZnO₄, with Ga and Zn ordered in rows, alone and with a neighbouring defect"], "method": "Every value is calculated by DFT, and not measured, in our plane-wave PAW DFT code. Each is under its method's name: the screened hybrid HSE06; DD-r²SCAN, which is r²SCAN with a share of 1/ε∞ = 0.247 of unscreened exact exchange; the middle-range hybrid HISS; or plain r²SCAN, whose gap is too narrow. The cell has 168 sites, on r²SCAN's lattice, with one mean-value k-point and smooth cutoffs centred on 510 eV (HSE06 and HISS) and 540 eV (DD-r²SCAN and r²SCAN). Each charge's start came from a search of many sites, shapes and spins in r²SCAN and HSE06, on an earlier build. HSE06 relaxed those starts. To find two states that a downhill path joins, one charge's structure is then given the other charge and relaxed. Each method relaxed both states at those spins, and followed each along the line through the minima, with closed shells kept unpolarised. Lower electronic states were searched for at both minima's structures, and not at the other points. The points take a looser SCF tolerance than the default, which moved a test's energy by under 0.2 meV. Where the carrier leaves its orbital on the defect, the difference of the two curves is extended as a straight line. Levels have Kumagai and Oba's correction (Phys. Rev. B 89, 195205), and count from that method's own band edges. The ions beyond the cell are added, as a second vibration that a point charge displaces, to the relaxation energies, Huang–Rhys factors, light, barriers and cross-sections. Cross-sections follow Alkauskas, Yan and Van de Walle (Phys. Rev. B 90, 075202), on each method's anharmonic curves. All take HSE06's electron–phonon coupling with the bands within 26 meV of the edge, uncorrected for the cell's charge, and a point charge's Sommerfeld factor at HSE06's harmonic mean mass. That analysis is by our own code. There is no spin–orbit coupling, dispersion term, vibrational entropy or narrowing of the gap by vibrations.", "lab_check": {"result": "This kind missed most of the marks that were set before it was compared with measurements. Only its levels passed. The figures are HSE06's, mostly for Si, Ge and GaN, and no gate oxide or silicon nitride was checked.", "levels": "Passed in HSE06 and DD-r²SCAN, and missed in the other two. 55 of 57 were found, and missed by 0.13 eV on average (10% of the gap), and by up to 0.67. DD-r²SCAN's missed by 0.13, HISS's by 0.18 and r²SCAN's by 0.28. Differences within a host missed by 0.14 eV, which is 90% of their mean size, though those over 0.2 eV had the right sign in 93% of pairs. The only three in oxides (Ga₂O₃ and ZnO) were all about 0.4 eV too shallow (34 to 71% of their depth). HSE06's gaps of GaN and AlN are 8% too narrow, and the other hybrids' 5 to 16% too wide. Oxides' gaps may be further off.", "relaxation_energies": "Missed. 20 were too large by 0.17 eV on average (53% of the measured mean), as an offset and not a factor, and the other hybrids' were larger still. In GaN about 0.07 eV of that comes from how the measured ones are defined. Changes within a host were good to 28%, and those over 0.1 eV had the right sign in 96% of pairs. Ten phonon energies were 37% too low, largely as they leave out the ions beyond the cell.", "light": "Missed. All 16 energies were too low, by 0.45 eV on average (17%; DD-r²SCAN's missed by 12% and HISS's by 11%) and by up to 1.3 in ZnO, though changes over 0.2 eV within a host all had the right sign. Ten widths in GaN were within 11% on average, but their order was unreliable.", "cross_sections": "Missed badly. 30 of 44 got a value. The 16 that release under three times their relaxation energy were off by a median factor of 10, and by up to 10⁵. The other 14 were off by a median factor of about 6,000, and by up to 10¹⁰ or more, nearly all too low, as were all 7 at attractive centres.", "barriers": "Missed. The cross-sections' own had a value for only 11, which missed by 0.02 eV on average, or as much as their size. Of the 16 classical barriers on the curves, 8 were under 0.1 eV, and the rest were 0.12 to 2.3 eV. So a high barrier or a small cross-section here doesn't show that the real capture is slow."}, "known_error": "A random sample, of 69 levels of 25 defects, was repeated in HSE06 in a cell about twice as large, at one k-point. In gaps over 2 eV the levels moved by 0.3% of the gap on average, the relaxation energies by 1.5% of their mean and the barriers by 5% of theirs. In narrower gaps those were 1.3%, 7% and 27%, the last mostly in a few cases. Cross-sections typically moved under twofold, but at worst by over 10⁵ (in Ge). By the later, fuller set of those repeats, about one in nine distances between the minima, and one in seven Huang–Rhys factors, moved by 10% or more. Searching 26 crossings in all coordinates changed their barriers by about 20% of their mean, and lowered 5 by over 0.1 eV. In a small cell, VASP's HSE06 repeated 172 sums of the two relaxation energies to 0.3% of their mean in the wider gaps, and to 0.5% in the narrower. In one more it ended in another electronic state, and was 55% higher. A barrier that rests on an extended curve is rough. Searching 61 defects again, with three times the random moves, found a lower state at 7 of their 183 stable charges (4%).", "definitions": "Q is the mass-weighted distance along the straight line from the higher charge's minimum (x = 0) to the lower's (x = 1). A charge's relaxation energy is its energy at the other's structure above its own minimum. Its phonon energy is from the cell's curvature along Q about that minimum, and its Huang–Rhys factor counts the phonons in its relaxation. A barrier on the curves is the least classical energy at which the two states meet, with the carrier at its band's edge. Tunnelling or a crossing off the line can make a real activation energy far lower, and a repulsive centre's field adds to it. Marcus's is (released − λ)²/4λ, for the mean relaxation energy λ, where the two are within twofold. A capture is inverted if it releases more than the final charge's relaxation energy. Light's energies are vertical ones, between the level and that band's edge. They're given where they lie in the gap and both charges keep the carrier on the defect, and don't show that it glows. A width is at half height, for a Gaussian. It takes one vibration along the line for all those in the cell, and so is narrower than they would give wherever soft and stiff ones both take part. A cross-section is for direct capture by many phonons alone, into one final structure, and is the coefficient over √(3kT/m), with the density-of-states mass. It leaves out capture through excited or hydrogen-like states, other vibrations, Auger capture and light, so a real one can be far larger. The carrier is taken to be in its band, though many oxides trap holes by themselves. A host's atom between the sites, with an empty site beside it, has sometimes just swung aside by about 1 Å, with its bonds whole. A small v is a vacancy.", "notes_with_values_in_HSE06_unless_they_name_another_method": ["Some of these results are doubtful; see the notes after them."], "band_gap_eV": {"HSE06": 3.02, "DD-r²SCAN": 4.08, "HISS": 4.04, "r²SCAN": 1.79}, "level_above_valence_band_eV": {"HSE06": 0.72, "DD-r²SCAN": 0.96, "HISS": 1.14, "r²SCAN": -0.47}, "distance_between_the_minima_u½Å": {"HSE06": 9.9, "DD-r²SCAN": 10.05, "HISS": 9.84, "r²SCAN": 9.88}, "longest_move_of_an_atom_Å": {"HSE06": 1.61, "DD-r²SCAN": 1.73, "HISS": 1.71, "r²SCAN": 1.59}, "part_of_each_relaxation_energy_from_ions_beyond_the_cell_eV": 0.26, "states": [{"charge": 3, "net_spin_μB": 0, "structure_in_HSE06": "One O lies between the sites, with 1 N at 1.49 Å, 1 In at 2.08 Å, 1 Ga at 2.43 Å and 1 Zn at 2.50 Å. One N lies 0.49 Å from a 4-fold site of O, with 1 O at 1.49 Å, 2 Ga at 1.90 to 1.98 Å and 1 Zn at 1.97 Å. A 4-fold site of O is empty, 1.63 Å from the O and 2.47 Å from the N. A 4-fold site of O is empty, 1.78 Å from the O and 2.58 Å from the N. The two empty sites are 3.30 Å apart. Those two atoms are 1.49 Å apart.", "relaxation_energy_eV": {"HSE06": 2.06, "DD-r²SCAN": 2.13, "HISS": 2.51, "r²SCAN": 0.94}, "phonon_energy_meV": {"HSE06": 28, "DD-r²SCAN": 26, "HISS": 28, "r²SCAN": 26}, "Huang_Rhys_factor": {"HSE06": 69.0, "DD-r²SCAN": 75.0, "HISS": 83.0, "r²SCAN": 30.0}}, {"charge": 2, "net_spin_μB": 1, "structure_in_HSE06": "One N lies on a 4-fold site of O, with 2 Ga at 1.92 to 1.93 Å and 1 Zn at 1.94 Å. A 4-fold site of O is empty, 2.81 Å from the N.", "relaxation_is_a_rough_one_from_an_extended_curve_in": "HSE06, DD-r²SCAN, HISS and r²SCAN", "relaxation_energy_eV": {"HSE06": 5.31, "DD-r²SCAN": 5.98, "HISS": 6.25, "r²SCAN": 4.85}, "phonon_energy_meV": {"HSE06": 36, "DD-r²SCAN": 38, "HISS": 39, "r²SCAN": 36}, "Huang_Rhys_factor": {"HSE06": 140.0, "DD-r²SCAN": 150.0, "HISS": 160.0, "r²SCAN": 130.0}}], "electron_capture": {"reaction": "N_O–v_O(+3) + e⁻ → N_O–v_O(+2)", "centre": "attractive", "energy_released_eV": {"HSE06": 2.3, "DD-r²SCAN": 3.12, "HISS": 2.9, "r²SCAN": 2.26}, "barrier_rests_on_an_extended_curve_in": "HSE06, DD-r²SCAN, HISS and r²SCAN", "no_cross_section": "No usable electron–phonon coupling was obtained."}, "hole_capture": {"reaction": "N_O–v_O(+2) + h⁺ → N_O–v_O(+3)", "centre": "repulsive", "energy_released_eV": {"HSE06": 0.72, "DD-r²SCAN": 0.96, "HISS": 1.14, "r²SCAN": -0.47}, "no_cross_section": "No usable electron–phonon coupling was obtained."}, "agreement_between_methods": {"the_level_lies": {"in the gap's lower half": "HSE06, DD-r²SCAN and HISS", "outside the gap": "r²SCAN"}, "the_lower_barrier_on_the_curves_is": {"the electron's": "HSE06, DD-r²SCAN, HISS and r²SCAN"}, "the_electron's_capture_is": {"not inverted": "HSE06, DD-r²SCAN, HISS and r²SCAN"}, "the_hole's_capture_is": {"not inverted": "HSE06, DD-r²SCAN, HISS and r²SCAN"}, "range_of_λ_among_the_hybrids_as_percent_of_its_mean": 17}, "atoms_in_HSE06": {"orbital_that_takes_the_carrier": "By Löwdin's projections at x = 0.5 and one k-point, which can make like atoms differ, it has 53% on N1 (mostly p) and 27% on O1 (mostly p), and 1% on the half of the atoms that is furthest from the defect.", "bonds_and_near_distances_that_change_most_Å_from_+3_to_+2": ["O1–In4 3.772 → 2.236", "O1–N1 1.488 → 2.766", "O1–In5 3.193 → 2.225", "Ga3–O2 3.042 → 2.143", "O1–Ga1 2.435 → 1.963", "Ga1–O6 1.922 → 2.200", "In2–Zn1 3.654 → 3.809", "In3–In1 3.500 → 3.621", "In1–Zn1 4.154 → 4.053"], "shortest_distances_between_a_vacancy's_neighbours_Å": ["In–In 3.50 → 3.62 (3.32 in the perfect crystal)", "In–In 3.59 → 3.62 (3.30 in the perfect crystal)", "In–In 3.60 → 3.64 (3.32 in the perfect crystal)", "In–Zn 3.65 → 3.81 (3.54 in the perfect crystal)", "In–Zn 3.72 → 3.75 (3.54 in the perfect crystal)", "In–Zn 4.15 → 4.05 (3.57 in the perfect crystal)"], "columns": "atom | place at x = 0, in Å from the defect's middle | move to x = 1, in Å | moments at x = 0 and 1, in μB | Bader charges likewise", "nearest_atoms": ["O1 | -0.04 0.09 -0.13 | -1.54 0.13 -0.43 | 0.00 0.03 | -0.90 -1.32", "N1 | -0.01 -0.59 1.19 | 0.03 -0.12 0.29 | 0.00 0.75 | -0.95 -1.19", "Ga1 | -1.63 0.26 1.71 | -0.01 0.00 -0.31 | 0.00 0.02 | 1.91 1.94", "Zn1 | 1.70 0.28 1.65 | 0.00 -0.02 0.01 | 0.00 0.03 | 1.29 1.26", "Ga2 | 0.01 -2.57 1.25 | 0.01 -0.06 0.15 | 0.00 0.02 | 1.93 1.94", "In1 | 0.04 -0.84 -1.99 | -0.14 0.06 0.17 | 0.00 0.01 | 1.94 1.92", "In2 | 1.68 2.31 -1.39 | 0.03 0.05 -0.14 | 0.00 0.00 | 1.97 1.94", "In3 | 3.49 -0.78 -1.44 | 0.01 0.01 -0.03 | 0.00 0.00 | 1.95 1.94", "O2 | -3.11 -0.60 1.11 | -0.12 -0.06 0.63 | 0.00 0.00 | -1.33 -1.33", "In4 | -3.42 -0.82 -1.54 | 0.11 0.09 -0.07 | 0.00 0.00 | 1.96 1.98", "In5 | -1.59 2.31 -1.81 | -0.03 -0.14 0.18 | 0.00 0.00 | 1.95 1.99", "O3 | 3.18 1.13 -2.33 | 0.05 0.01 -0.02 | 0.00 0.00 | -1.28 -1.28", "O4 | 3.35 -0.60 1.17 | 0.00 -0.01 0.03 | 0.00 0.00 | -1.33 -1.33", "O5 | 1.77 2.15 1.15 | 0.00 -0.02 0.09 | 0.00 0.00 | -1.32 -1.33", "O6 | -1.69 0.17 3.63 | 0.09 0.04 -0.03 | 0.00 0.03 | -1.34 -1.32", "Ga3 | -3.29 -0.70 4.14 | 0.05 0.02 -0.26 | 0.00 0.00 | 1.96 1.99"]}, "curves_in_HSE06": {"columns": "x | Q in u½Å | the cell's energy in eV above its own minimum, of N_O–v_O(+3) | of N_O–v_O(+2). Brackets mark a point that the curve leaves out, as one charge's electrons are changing their state there or before it, and a dash one that wasn't obtained.", "points": ["-0.55 | -5.43 | 2.670 | (5.001)", "-0.38 | -3.80 | 1.363 | (3.694)", "-0.24 | -2.40 | 0.583 | (2.909)", "-0.12 | -1.22 | 0.156 | (2.473)", "0.00 | 0.00 | 0.000 | (2.302)", "0.10 | 0.99 | 0.095 | (2.380)", "0.20 | 1.98 | 0.346 | (2.609)", "0.30 | 2.97 | 0.688 | (2.882)", "0.40 | 3.96 | 1.048 | 2.539", "0.50 | 4.95 | 1.367 | 1.982", "0.60 | 5.94 | 1.605 | 1.430", "0.70 | 6.93 | 1.740 | 0.909", "0.80 | 7.92 | 1.778 | 0.456", "0.90 | 8.91 | 1.765 | 0.129", "1.00 | 9.90 | 1.803 | 0.000", "1.11 | 10.97 | 2.073 | 0.193", "1.19 | 11.74 | (2.533) | 0.637", "1.26 | 12.51 | (3.338) | 1.442", "1.34 | 13.25 | (4.531) | 2.648"]}, "host_crystal": {"primitive_cell_Å": ["6.6346 0.0248 0.0275", "-1.6479 2.8543 0.0000", "1.6985 0.9806 8.6074"], "supercell_matrix": [[-2, -3, 1], [0, 3, -1], [-1, -3, -1]], "nearest_image_Å": 13.2, "means_over_directions_in_r²SCAN": {"optical_permittivity": 4.05, "static_permittivity": 11.9, "mean_longitudinal_optical_phonon_meV": 70}, "masses_of_one_band_and_valley_in_HSE06": {"electron": {"density_of_states": 0.25, "harmonic_mean": 0.25}, "hole": {"density_of_states": 2.1, "harmonic_mean": 1.7}}}, "notes_on_the_results": {"notes_with_values_in_HSE06_unless_they_name_another_method": ["N_O–v_O(+3) is never the lowest charge (a negative U), by at least 0.04 eV: +4 and +2 are equal at 0.76 eV from the valence band's edge, though their lowest states and its own aren't all on one kind of site.", "At the other charge's structure N_O–v_O(+3) has a lower electronic state than the one whose values are given: by 0.58 eV in HSE06 (net spin 0 μB), 0.68 eV in DD-r²SCAN (net spin 2 μB), 0.59 eV in HISS (net spin 2 μB) and 0.58 eV in r²SCAN (net spin 2 μB).", "In the search for starts this pair at +2 lay above its separated parts at every Fermi level, so there it isn't bound, and would last only while they can't move.", "When the search's N_O–v_O(+3), which is 0.27 eV above the lowest, was given an electron, it relaxed to a state 2.11 eV above the lowest N_O–v_O(+2), which lies on site 3 of O's 4 kinds (2 Ga and 2 Zn at a mean 2.03 Å in the crystal) and site 4 of O's 4 kinds (3 In and 1 Zn at a mean 2.12 Å in the crystal).", "In HSE06 and r²SCAN the charge correction of N_O–v_O(+3) is large or fits poorly, so the level is less sure.", "In HSE06, DD-r²SCAN and HISS an atom moves by over 0.6 Å, so one straight vibration describes the change only roughly.", "In DD-r²SCAN and HISS an atom ended over 0.25 Å from its start, so the values are for another structure than HSE06's.", "In r²SCAN the level lies outside the gap, so one of the two charges would give up its carrier to a band.", "In r²SCAN a curve has a hump between the minima, so the straight line is a poor path, and its barriers, phonon energies and cross-sections may be far off."]}, "run_times": ["HSE06 relaxation and search for lower electronic states in our DFT code, 4 runs (167 atoms): 25 to 45 s each on one H200.", "HSE06 in our DFT code: both charges' relaxations, the points of both curves, and the searches for lower electronic states (167 atoms): 387 s on one H200.", "HSE06 relaxation of the perfect supercell, and band edges in the primitive cell, in our DFT code (168 atoms): 20 s on one H200.", "DD-r²SCAN in our DFT code: both charges' relaxations, the points of both curves, and the searches for lower electronic states (167 atoms): 431 s on one H200.", "DD-r²SCAN relaxation of the perfect supercell, and band edges in the primitive cell, in our DFT code (168 atoms): 27 s on one H200.", "HISS in our DFT code: both charges' relaxations, the points of both curves, and the searches for lower electronic states (167 atoms): 433 s on one H200.", "HISS relaxation of the perfect supercell, and band edges in the primitive cell, in our DFT code (168 atoms): 41 s on one H200.", "r²SCAN in our DFT code: both charges' relaxations, the points of both curves, and the searches for lower electronic states (167 atoms): 1,180 s on 32 vCPUs (AMD EPYC).", "r²SCAN relaxation of the perfect supercell, and band edges in the primitive cell, in our DFT code (168 atoms): 18 s on 32 vCPUs (AMD EPYC)."]}